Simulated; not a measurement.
{"material": "amorphous C₅₄H₄₆ at 2.393 g/cm³", "family": "covalent amorphous films", "design": {"base": "C", "second": "H", "second_percent": 46, "third": null, "third_percent": 0, "fourth": null, "fourth_percent": 0, "packing": 102}, "nominal_atomic_percent": {"C": 54.0, "H": 46.0}, "method": "One cell of this glass, which learned potentials quenched from the melt and DFT then relaxed. One cell's values scatter about the glass's. Springs hindered gas molecules from forming while it was hot, and where there is Si they also hinder any O from bonding to C or H. The density is an input. So fast a quench leaves far more dangling bonds than a real film has, and the composition may really crystallise or unmix. VASP then calculated the cells in r²SCAN+rVV10 at one k-point, without spin. A cell counts as relaxed if no force is over 0.15 eV/Å. A learned potential proposes how the ions follow a strain or a field, and directions in which it slides are pinned. That can leave one cell's modulus a fifth too high. The moduli are Voigt's averages, an upper bound. Neighbours are counted within 0.4 Å of the sum of their covalent radii but not across four-membered rings, and their means are over the atoms other than hydrogen. The mean bond length averages each kind of bond's median, and leaves out bonds to hydrogen. The formation energy is from the elements' crystals and molecules, whose runs had their own cutoff and k-meshes, with no correction. The electrons' responses are plain r²SCAN's. The spectrum is of independent electrons on a finer mesh, with the empty bands raised by HSE06's shift. The index is at 633 nm, from ε∞ in a finite field, with that spectrum's dispersion. A defect's absorption can pull a cell's index below √ε∞.", "check_against_measurements": {"summary": "Against measurements on deposited films, at their measured densities, this method's mean error, and its root-mean-square error in a change, were: Young's modulus 15% high and 31% (9 cases, and 4 with no value); index 31% high and 76% (10 cases, and 7 with no value); dielectric constant κ 4% low and 23% (13 cases, and 1 with no value). Over amorphous materials of all sorts, they were 1% high and 2% for 50 bond lengths, and 1% high and 13% for 53 coordination numbers. The index did no better than predicting no change. No formation energy or thermal conductivity was compared.", "properties": {"Young's modulus": {"bar": "missed, with an error in a change of 31%, against a bar of 22% and 143% for predicting no change", "least_change_taken_as_resolved": "37%"}, "dielectric constant κ": {"bar": "missed, with an error in a change of 23%, against a bar of 15% and 40% for predicting no change", "least_change_taken_as_resolved": "27%"}, "mean bond length": {"bar": "missed, with an error in a change of 2.7% among films, against a bar of 2% and 22% for predicting no change", "least_change_taken_as_resolved": "4%"}, "mean coordination number": {"bar": "missed, with an error in a change of 13% (15% among films), against a bar of 10% and 69% for predicting no change", "least_change_taken_as_resolved": "17%"}}, "failed": {"refractive index": "an error in a change of 76%, against a bar of 3.5% and 18% for predicting no change"}}, "atoms_in_the_cell": {"C": 80, "H": 68}, "density_g_per_cm3": 2.393, "youngs_modulus_gpa": 323.84, "mean_coordination": 3.775, "mean_bond_length_angstrom": 1.493, "formation_energy_ev_per_atom": 0.209, "pressure_gpa": 34.92, "bulk_modulus_gpa": 255.019, "shear_modulus_gpa": 125.68, "hse06_gap_between_levels_at_gamma_ev": 0.598, "failures": ["It gave no response to a field. Its ε∞ was very uneven or far too large, as a level in the gap can make it, and is left out."], "structure_from_the_learned_potential": {"cubic_cell_side_angstrom": 8.939, "positions_angstrom": {"C": [[1.775, 3.215, 6.409], [7.874, 0.527, 3.786], [5.141, 4.583, 5.806], [2.445, 4.898, 3.305], [5.248, 1.073, 8.323], [8.905, 1.639, 1.001], [3.202, 8.559, 2.911], [8.668, 0.247, 1.536], [1.333, 6.448, 8.34], [2.135, 0.154, 2.015], [4.004, 3.04, 0.777], [7.994, 5.774, 8.801], [5.922, 7.543, 0.479], [5.716, 4.856, 8.155], [6.172, 5.652, 5.535], [2.084, 7.532, 7.691], [5.77, 3.224, 5.472], [3.34, 4.377, 7.783], [4.247, 0.647, 0.396], [8.304, 5.678, 2.377], [0.59, 2.343, 3.304], [2.873, 4.487, 4.658], [1.905, 6.52, 1.729], [5.126, 2.441, 7.681], [8.742, 7.953, 7.61], [3.824, 2.97, 8.208], [2.958, 3.975, 1.15], [8.633, 2.591, 2.138], [5.024, 5.237, 3.639], [0.78, 8.927, 2.558], [6.044, 7.102, 8.018], [4.654, 0.023, 4.743], [2.437, 6.241, 3.012], [3.748, 7.734, 5.024], [6.396, 5.669, 4.064], [5.118, 0.106, 7.194], [7.294, 5.65, 6.451], [2.063, 5.324, 5.596], [6.16, 6.265, 1.28], [5.188, 2.134, 6.217], [4.285, 4.819, 4.65], [5.302, 5.177, 0.643], [2.709, 3.102, 5.286], [4.349, 7.909, 2.234], [6.456, 3.175, 0.638], [5.262, 3.799, 1.24], [2.891, 4.905, 0.199], [8.9, 6.936, 8.457], [0.426, 2.842, 5.956], [3.811, 0.706, 3.733], [1.984, 2.534, 2.747], [1.294, 0.63, 6.506], [4.949, 0.844, 5.95], [1.063, 8.181, 6.841], [2.723, 7.495, 3.873], [4.557, 8.145, 0.803], [1.376, 1.799, 0.489], [8.815, 4.587, 4.394], [0.399, 0.904, 3.657], [7.434, 0.142, 2.383], [2.324, 1.575, 1.635], [0.712, 5.478, 4.927], [0.027, 4.597, 8.579], [7.845, 8.236, 4.597], [4.566, 4.981, 7.16], [2.089, 5.979, 0.526], [6.816, 5.833, 7.837], [0.033, 3.131, 4.519], [0.944, 5.208, 7.594], [0.27, 1.46, 6.396], [2.337, 3.892, 2.371], [7.525, 5.899, 1.208], [6.187, 3.416, 8.14], [4.476, 1.694, 2.823], [6.342, 8.193, 7.126], [7.612, 8.854, 7.525], [2.044, 4.553, 6.911], [7.845, 1.147, 6.75], [7.632, 4.945, 3.52], [3.841, 1.703, 1.42]], "H": [[0.315, 5.539, 6.796], [4.287, 6.854, 5.291], [0.45, 6.505, 4.773], [4.275, 8.39, 7.358], [1.522, 1.076, 8.636], [6.446, 7.836, 6.135], [2.677, 2.244, 3.474], [0.569, 4.395, 0.551], [7.947, 2.782, 4.485], [1.471, 2.78, 0.05], [2.459, 6.308, 5.724], [7.111, 8.052, 2.427], [3.099, 2.197, 8.037], [2.312, 0.922, 6.275], [4.203, 6.855, 2.352], [0.998, 7.612, 5.911], [4.38, 2.689, 3.24], [7.504, 1.969, 7.352], [3.169, 8.043, 5.869], [5.025, 6.867, 7.785], [5.879, 6.439, 2.278], [5.262, 8.15, 2.755], [2.183, 8.558, 1.078], [7.606, 2.492, 2.465], [4.584, 5.382, 2.691], [1.998, 2.522, 7.182], [6.849, 7.893, 4.744], [4.325, 5.639, 0.637], [1.131, 7.239, 1.641], [1.779, 7.811, 4.308], [7.815, 4.713, 6.38], [3.342, 0.565, 8.736], [2.988, 7.171, 7.24], [7.316, 3.736, 0.95], [6.817, 3.249, 5.758], [6.22, 0.993, 8.766], [5.759, 3.064, 4.403], [8.246, 1.857, 0.173], [7.225, 1.292, 4.197], [5.305, 3.786, 2.312], [7.059, 3.368, 7.517], [6.574, 2.154, 0.936], [8.33, 7.449, 4.052], [8.721, 8.439, 0.764], [0.315, 5.208, 2.169], [7.978, 6.438, 6.183], [7.248, 4.007, 3.145], [8.503, 3.68, 8.272], [6.488, 6.701, 3.765], [3.851, 7.509, 0.28], [5.539, 1.51, 2.785], [3.025, 1.112, 4.342], [6.607, 0.711, 1.99], [6.7, 8.233, 0.718], [7.506, 0.229, 8.554], [0.961, 0.646, 4.53], [0.637, 7.936, 2.957], [8.331, 8.329, 5.536], [8.787, 3.6, 1.816], [8.635, 3.406, 6.524], [3.666, 2.729, 5.599], [5.582, 8.655, 4.286], [8.619, 6.636, 2.79], [2.279, 2.341, 4.702], [4.291, 6.004, 6.962], [5.635, 6.564, 5.728], [7.212, 1.183, 5.879], [2.361, 8.236, 8.46]]}}, "structure_relaxed_by_dft": {"cubic_cell_side_angstrom": 8.939, "positions_angstrom": {"C": [[1.799, 3.218, 6.4], [7.85, 0.507, 3.787], [5.152, 4.59, 5.801], [2.432, 4.905, 3.295], [5.25, 1.076, 8.331], [8.883, 1.63, 0.997], [3.191, 8.555, 2.912], [8.639, 0.237, 1.527], [1.345, 6.441, 8.303], [2.12, 0.147, 2.012], [3.995, 3.055, 0.79], [8.027, 5.801, 8.802], [5.926, 7.545, 0.481], [5.734, 4.865, 8.164], [6.168, 5.673, 5.53], [2.114, 7.532, 7.677], [5.791, 3.231, 5.483], [3.36, 4.383, 7.783], [4.243, 0.652, 0.401], [8.335, 5.66, 2.395], [0.567, 2.323, 3.308], [2.88, 4.49, 4.636], [1.853, 6.525, 1.71], [5.142, 2.442, 7.691], [8.77, 7.972, 7.59], [3.836, 2.98, 8.21], [2.933, 3.983, 1.135], [8.606, 2.573, 2.142], [5.023, 5.266, 3.637], [0.759, 8.923, 2.545], [6.052, 7.11, 8.017], [4.658, 0.012, 4.744], [2.389, 6.255, 3.018], [3.712, 7.759, 5.046], [6.397, 5.678, 4.053], [5.113, 0.113, 7.197], [7.293, 5.661, 6.451], [2.078, 5.325, 5.592], [6.183, 6.287, 1.289], [5.215, 2.133, 6.224], [4.292, 4.824, 4.638], [5.327, 5.188, 0.664], [2.729, 3.101, 5.271], [4.338, 7.893, 2.231], [6.455, 3.177, 0.657], [5.266, 3.81, 1.264], [2.917, 4.932, 0.196], [8.921, 6.943, 8.422], [0.441, 2.852, 5.965], [3.811, 0.699, 3.733], [1.951, 2.531, 2.735], [1.327, 0.649, 6.508], [4.952, 0.85, 5.949], [1.097, 8.203, 6.836], [2.701, 7.508, 3.876], [4.557, 8.145, 0.803], [1.356, 1.784, 0.475], [8.803, 4.576, 4.399], [0.378, 0.886, 3.658], [7.408, 0.119, 2.386], [2.309, 1.574, 1.629], [0.72, 5.47, 4.917], [0.041, 4.598, 8.599], [7.851, 8.219, 4.604], [4.586, 4.981, 7.162], [2.088, 6.003, 0.513], [6.833, 5.841, 7.845], [0.024, 3.118, 4.527], [0.96, 5.189, 7.589], [0.295, 1.469, 6.403], [2.249, 3.907, 2.343], [7.57, 5.947, 1.233], [6.199, 3.418, 8.161], [4.458, 1.712, 2.833], [6.347, 8.208, 7.122], [7.623, 8.86, 7.504], [2.072, 4.547, 6.903], [7.866, 1.159, 6.741], [7.629, 4.934, 3.525], [3.829, 1.713, 1.427]], "H": [[0.322, 5.488, 6.783], [4.205, 6.878, 5.395], [0.449, 6.498, 4.797], [4.277, 8.387, 7.365], [1.509, 1.05, 8.63], [6.444, 7.855, 6.128], [2.664, 2.276, 3.454], [0.572, 4.395, 0.578], [7.941, 2.756, 4.511], [1.441, 2.763, 0.023], [2.455, 6.317, 5.716], [7.114, 8.019, 2.42], [3.106, 2.21, 8.037], [2.338, 0.945, 6.254], [4.191, 6.838, 2.34], [1.017, 7.626, 5.906], [4.34, 2.702, 3.267], [7.516, 1.977, 7.344], [3.101, 8.134, 5.842], [5.042, 6.865, 7.774], [5.893, 6.468, 2.282], [5.25, 8.126, 2.761], [2.17, 8.543, 1.079], [7.581, 2.448, 2.469], [4.593, 5.395, 2.682], [2.018, 2.52, 7.167], [6.864, 7.846, 4.741], [4.351, 5.666, 0.667], [1.046, 7.213, 1.61], [1.752, 7.829, 4.301], [7.804, 4.721, 6.355], [3.335, 0.568, 8.744], [3.016, 7.178, 7.215], [7.319, 3.728, 0.969], [6.831, 3.262, 5.799], [6.223, 0.981, 8.777], [5.813, 3.076, 4.41], [8.22, 1.862, 0.171], [7.193, 1.272, 4.195], [5.316, 3.784, 2.339], [7.077, 3.37, 7.546], [6.56, 2.149, 0.945], [8.372, 7.451, 4.065], [8.695, 8.427, 0.753], [0.312, 5.115, 2.148], [7.989, 6.438, 6.177], [7.247, 4.001, 3.136], [8.495, 3.688, 8.299], [6.516, 6.702, 3.739], [3.844, 7.519, 0.268], [5.531, 1.557, 2.798], [3.019, 1.089, 4.351], [6.567, 0.677, 2.001], [6.706, 8.239, 0.709], [7.53, 0.231, 8.54], [0.932, 0.627, 4.539], [0.62, 7.932, 2.942], [8.323, 8.345, 5.549], [8.739, 3.586, 1.827], [8.653, 3.415, 6.538], [3.683, 2.745, 5.597], [5.582, 8.617, 4.291], [8.778, 6.537, 2.868], [2.304, 2.321, 4.707], [4.293, 6.002, 6.968], [5.626, 6.585, 5.706], [7.244, 1.205, 5.862], [2.388, 8.221, 8.463]]}}, "run_times": ["melt and quenches on learned NEPs in LAMMPS, and an anneal on PET-MAD-S 1.6, 6 runs (147 to 148 atoms): 9,344 to 12,452 s each on 4 vCPUs (AMD EPYC).", "r²SCAN+rVV10 relaxation in VASP, 5 runs (147 to 148 atoms): 277 to 862 s each on 16 vCPUs (AMD EPYC, Intel Xeon).", "r²SCAN response to a field in VASP, with no result, 3 runs: 173 to 2,237 s each on 16 vCPUs (AMD EPYC).", "r²SCAN+rVV10 elastic constants in VASP, 5 runs (147 to 148 atoms): 660 to 2,408 s each on 16 vCPUs (AMD EPYC, Intel Xeon).", "HSE06 levels in VASP, 4 runs (147 to 148 atoms): 81 to 290 s each on 16 vCPUs (AMD EPYC).", "r²SCAN optical spectrum in VASP, 4 runs (147 to 148 atoms): 308 to 1,602 s each on 16 vCPUs (AMD EPYC, Intel Xeon).", "r²SCAN response to a field in VASP (148 atoms): 991 s on 16 vCPUs (AMD EPYC).", "r²SCAN+rVV10 force constants in VASP (148 atoms): 412 s on 16 vCPUs (AMD EPYC)."]}